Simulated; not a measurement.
{"formula": "Y2HfO5", "space_group": "P2_1/c", "property": "effective masses", "method": {"name": "r²SCAN without spin–orbit coupling or phonons, as the bare bands' conductivity masses, averaged over each edge's carriers at 300 K", "program": "The DFT code and BoltzTraP2 26.3.1", "known_error": "We have no test on bands as narrow as its holes', whose masses depend strongly on the functional, and whose real carriers often hop as small polarons, while in our tests the electrons' masses of 12 semiconductors were 8% off HSE06's."}, "notes": ["A carrier's mass is the harmonic mean over directions.", "The distance to the next band is the least at one k-point, among the states within 0.1 eV of the edge.", "Coordinates of k are in the reciprocal axes of the conventional cell.", "The remaining notes are on the crystal's structure and ground state.", "The gap in r²SCAN is typically 20 to 30% too narrow, by our tests."], "caution": "The crystal's structure or ground state is in some doubt; see the notes after the results.", "structure": {"cell": {"a": 9.519, "b": 7.123, "c": 6.472, "beta": 105.47}, "sites": [["Y", "4e", 0.0273, 0.1262, 0.2415], ["Y", "4e", 0.355, 0.1293, 0.04], ["Hf", "4e", 0.316, 0.6108, 0.06], ["O", "4e", 0.1023, 0.6312, 0.9896], ["O", "4e", 0.1101, 0.1111, 0.9346], ["O", "4e", 0.2806, 0.1012, 0.3458], ["O", "4e", 0.3315, 0.6714, 0.3794], ["O", "4e", 0.4549, 0.1023, 0.743]], "relaxed_in": "r²SCAN", "starting_structure": "a calculated one from the Materials Project"}, "values": {"electron_mass_mₑ": 2.2, "electron_masses_by_direction_mₑ": {"along b": 1.5, "at 10° from c": 1.8, "at 10° from the normal to the bc plane": 6.0}, "electron_density_of_states_mass_mₑ": 3.8, "effective_density_of_conduction_states_at_300_K_per_cm3": 1.8e+20, "conduction_bottom_at": "zone-boundary point k = (0, 0.5, 0)", "distance_to_the_next_conduction_band_eV": 0.0, "hole_mass_mₑ": 4.4, "hole_masses_by_direction_mₑ": {"along b": 3.5, "at 10° from the normal to the ab plane": 4.3, "at 10° from a": 5.8}, "hole_density_of_states_mass_mₑ": 5.9, "effective_density_of_valence_states_at_300_K_per_cm3": 3.6e+20, "valence_top_at": "near k = (0.17, 0, 0.39)", "distance_to_the_next_valence_band_eV": 0.0}, "ground_state": {"method": "r²SCAN", "program": "dft", "energy_above_hull_meV_per_atom": 97, "magnetic_order": "none"}, "notes_on_the_results": {"notes": ["Two bands meet at the conduction bottom, to within 5 meV.", "The remaining notes are on the crystal's structure and ground state.", "Another structure of this formula, one from the Materials Project in space group Pnma, lies 65 meV per atom below the crystal."]}, "run_times": {"this_property": ["r²SCAN single point with band energies, 5 runs (32 atoms, 24 k-points): from 24 s (bands at 48 k-points) to 62 s (bands at 320 k-points) on 16 vCPUs (AMD EPYC), summing to 3.9 min.", "r²SCAN single point with band energies (32 atoms, 24 k-points, bands at 2 k-points): 20 s on 4 vCPUs (AMD EPYC).", "BoltzTraP2, band interpolation and Boltzmann transport (32 atoms, 11 bands, 544 irreducible k-points): 6 s on 4 vCPUs (Intel Xeon).", "Together these used 64 vCPU-minutes."]}}